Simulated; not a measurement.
{"formula": "Sr2CaTeO6", "space_group": "R-3", "property": "band gap under pressure", "method": {"name": "r²SCAN, from cells of slightly less and more volume with the shape and atoms relaxed, at 0 K", "program": "dft", "known_error": "In our tests of r²SCAN on nine mostly stiff crystals without moments, the gap's dE/d ln V was on average 1.0 eV from the measured one and its dE/dP 7 meV per GPa, though a soft crystal's error per GPa can be many times that."}, "notes": ["The slopes leave out spin–orbit coupling, which can change them.", "The remaining notes are on the crystal's structure and ground state.", "The gap in r²SCAN is typically 20 to 30% too narrow, by our tests."], "caution": "Some of these results are doubtful; see the notes after them.", "structure": {"cell": {"a": 5.869, "c": 14.03}, "sites": [["Sr", "6c", 0, 0, 0.2542], ["Ca", "3a", 0, 0, 0], ["Te", "3b", 0, 0, 0.5], ["O", "18f", 0.0339, 0.4475, 0.2457]], "relaxed_in": "r²SCAN", "starting_structure": "a calculated one from the Open Quantum Materials Database"}, "values": {"gap_slope_with_pressure_meV_per_GPa": 72.2, "gap_slope_with_log_volume_eV": -8.62, "least_direct_gap_slope_with_log_volume_eV": -9.04, "hydrostatic_bulk_modulus_GPa": 119}, "ground_state": {"method": "r²SCAN", "program": "dft", "energy_above_hull_meV_per_atom": 7, "band_gap_eV": 4.34, "band_gap_with_spin_orbit_eV": 4.34, "magnetic_order": "none"}, "notes_on_the_results": {"notes": ["With 2% less and more volume (steps of 0.02 in ln V), and the shape and atoms relaxed, the pressure changes by +2.50 and −2.27 GPa, which is a bulk modulus of 119 GPa. Each 1% of volume changes a by 0.31% and c by 0.38%.", "The r²SCAN gap changes by +175 meV when squeezed and by −170 meV when stretched, so dE/d ln V is −8.62 eV and dE/dP is 72.2 meV per GPa.", "The least direct gap changes by +184 meV when squeezed and by −177 meV when stretched, so its dE/d ln V is −9.04 eV and its dE/dP is 75.7 meV per GPa.", "Its elastic constants didn't settle whether the structure is mechanically stable, and these results are for it with its symmetry kept.", "The remaining notes are on the crystal's structure and ground state.", "The crystal lies 7 meV per atom above another structure of this formula, a measured one (COD 1536761) in space group P2_1/c."]}, "run_times": {"this_property": ["r²SCAN relaxation in a fixed cell, 5 runs (10 atoms, 7×7×7 k-mesh): from 9 s (4 steps) to 10 s (2 steps) on 16 vCPUs (AMD EPYC), summing to 46 s.", "r²SCAN single point with band energies, 3 runs (10 atoms, 4×4×4 k-mesh, bands at 44 k-points): 9 to 10 s each on 4 vCPUs (AMD EPYC), summing to 28 s.", "Together these used 14 vCPU-minutes."]}}